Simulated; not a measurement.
{"formula": "Cs3ZnH5", "space_group": "I4/mcm", "property": "point defect", "of": {"defect": "Ba on Cs's site", "site": ["Cs", "8h", 0.1781, 0.6781, 0]}, "method": {"name": "HSE06 supercell at one k-point, with the atoms held where r²SCAN left them after a search in PBEsol, and corrected for its size", "program": "VASP 6.6.1, with our DFT code for the band gap and the permittivities, and pydefect 0.10.1 for the correction"}, "notes": ["Only the nearest neighbours are listed, so longer bonds may be left out.", "The remaining notes are on the crystal's structure and ground state.", "The gap in r²SCAN is typically 20 to 30% too narrow, by our tests."], "caution": "Some of these results are doubtful; see the notes after them.", "structure": {"cell": {"a": 8.246, "c": 12.206}, "sites": [["Cs", "4a", 0, 0, 0.25], ["Cs", "8h", 0.1781, 0.6781, 0], ["Zn", "4b", 0, 0.5, 0.25], ["H", "4c", 0, 0, 0], ["H", "16l", 0.1149, 0.6149, 0.3297]], "relaxed_in": "r²SCAN", "starting_structure": "a calculated one from the Materials Project"}, "values": {"host_band_gap_eV": 3.71, "stable_charges": [1, 0], "further_charges_may_be_stable": true, "transition_levels": [{"charges": "+1/0", "above_valence_band_eV": null, "below_conduction_band_eV": null}]}, "ground_state": {"method": "r²SCAN", "program": "our DFT code", "energy_above_hull_meV_per_atom": 0, "magnetic_order": "none"}, "notes_on_the_results": {"notes": ["Charges from +1 to −1 were calculated, in a supercell of 72 atoms whose images lie 11.7 Å apart. There, at one mean-value k-point, away from Γ, VASP relaxed 13 defect structures with PBEsol, and then, with r²SCAN, the best at each charge that the defect held. A relaxation stops, often at its first step in the second functional, once it is predicted to gain under 4 meV more in the first or 8 meV in the second, and that gain is counted. One that runs out of steps may have up to 50 meV left. The size correction (after Kumagai and Oba) uses a static permittivity of 8.0 to 8.6 by axis. Of two sites it is on the one that is lowest at a charge of +1, by 0.24 eV in PBEsol. Its other charges were started only there, and on another site its levels may differ.", "VASP then ran HSE06 on four of the defect's structures and on the perfect cell, with the atoms held. Those are the states that were stable in r²SCAN or might become so, and the hybrid hasn't tested any other charge. The valence-band top is the perfect cell's highest level, moved by r²SCAN's step from its k-point to the true top, and the gap of 3.7 eV is HSE06's by our DFT code.", "As the Fermi level rises through the gap, the defect's charge goes from +1 to 0. (+1/0) isn't settled: at a charge of 0, the study in r²SCAN, with self-interaction taken out, traps its electron, and the hybrid binds it less than that study does, and by under 0.6 eV if at all, on a structure from that study. Whatever that state's energy, the charges +1 and −1 cross 3.59 eV above the valence-band top and 0.12 eV below the conduction-band bottom, so the donor level is at least that deep. It isn't known whether the defect can turn negative.", "Counting from the valence-band top, the study from r²SCAN's energies, in the same gap, has (+1/0) at 2.91 eV. That study's energy at a charge of 0 isn't plain r²SCAN's, whose self-interaction tends to spread a carrier. The trapped electron's energy is taken from its orbital, as calculated in the same structure without that carrier.", "At a charge of +1, it has 8 H at 2.68 to 3.00 Å and 2 Zn at 3.44 Å, where Cs had 8 H at 3.03 to 3.23 Å and 2 Zn at 3.69 Å.", "With self-interaction taken out, the study in r²SCAN traps an electron 0.80 eV from the conduction-band bottom, at a charge of 0. Methods can differ by half an eV or more on such a carrier, even on one structure.", "At a charge of −1 the extra electrons spread widely from each of the search's usual starting structures that settled in PBEsol, whose conduction band lies too low. So four distorted starting structures were relaxed again at a k-point where that band lies 0.49 eV higher. The lowest structure that kept those electrons localised was relaxed in r²SCAN at the usual k-point, and kept them there too.", "These further numbers aren't settled. A state at a charge of 0 isn't counted, since a carrier is bound less than in r²SCAN with its self-interaction taken out. If it is counted, then by HSE06's own states, at +1, 0 and −1, (+1/0) lies 0.36 eV below the conduction-band bottom.", "No starting structure put a second electron into the first one's distortion, so a state with two may lie lower than any here, which would deepen its level or add one.", "HSE06 often makes so wide a gap too narrow, by a few tenths of an eV or, in the widest, by over 2 eV, so levels may lie further from one edge or both than is given, and one just inside the true gap may be missed."], "on_the_method": {"known_error": "Twenty donors' levels were 0.13 eV from measured ones on average, but the eight deeper than 0.1 eV were 0.3 off and the worst 1.2."}}, "run_times": {"this_property": ["Our DFT code, r²SCAN single point (18 atoms, 3×3×3 k-mesh): 7 s on 4 vCPUs (AMD EPYC).", "Our DFT code, HSE06 single point (18 atoms, 16 k-points): 36 s on 16 vCPUs (AMD EPYC).", "Our DFT code, r²SCAN single point with band energies (18 atoms, 75 k-points, bands at 4 k-points): 10 s on 4 vCPUs (AMD EPYC).", "Our DFT code, r²SCAN DFPT Γ-point phonons, permittivity and Born charges with their ground state (18 atoms, 3×3×3 k-mesh, further k-points of its own for the field's response): 28 s on 16 vCPUs (AMD EPYC).", "pydefect, finite-size charge corrections, 20 runs: 2 to 4 s each on 4 vCPUs, summing to 45 s.", "Its runs, timed or not, include those on the perfect crystal, and the semilocal search for the defect's structures."]}}